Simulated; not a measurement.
{"formula": "K2RuCl6", "space_group": "C2/m", "property": "magnetic ground state among collinear orders", "method": {"name": "r²SCAN+rVV10", "program": "dft", "known_error": "On insulators without a U in our tests, it told rightly whether a magnet has a net moment or is an antiferromagnet in 124 of 135, missed measured ordered moments by 0.4 μB on average, and gave an order to 9 of 22 that really have none. Its competing phases and elements may have used one too. Put on one zero, their energies agreed within 0.13 meV per atom in nine of ten, but about one magnetic run in fifty ended in another state."}, "notes": ["The moments are spins alone, and a site's is that within a sphere whose radius is about 0.4 of its atom's shortest bond. That holds only a third to three quarters of a 4d or 5d ion's spin.", "A label such as Cl1 counts that element's sites, in the structure's order.", "Without a U, the gap in r²SCAN+rVV10 of a compound with moments on an open d shell can be several times too narrow."], "caution": "Some of these results are doubtful; see the notes after them.", "values": {"magnetic_order": "antiferromagnetic", "kind_of_order_is_decided_in_this_method": true, "net_moment_μB_per_formula_unit": 0.0, "site_moments_μB": {"Ru": [1.32, -1.32], "Cl1": [0.08, -0.08], "Cl2": [0.08, -0.08]}, "list_of_orders_from_another_structure_or_filling": [{"order": "the ground state's order (spins opposed in 7/12 of the Ru–Ru pairs at 6.79 Å)", "energy_meV_per_magnetic_atom": -72}, {"order": "spins opposed in 2/3 of the Ru–Ru pairs at 6.79 Å", "energy_meV_per_magnetic_atom": -36}, {"order": "spins opposed in half of the Ru–Ru pairs at 6.79 Å", "energy_meV_per_magnetic_atom": -7.0}, {"order": "parallel spins", "energy_meV_per_magnetic_atom": 0}]}, "structure": {"cell": {"a": 11.552, "b": 6.974, "c": 11.492, "beta": 104.25}, "sites": [["K", "4i", 0.1192, 0, 0.3707], ["K", "4i", 0.3785, 0, 0.1277], ["Ru", "4i", 0.2512, 0, 0.7492], ["Cl", "4i", 0.1099, 0, 0.8598], ["Cl", "4i", 0.3929, 0, 0.6398], ["Cl", "8j", 0.1411, 0.2623, 0.1239], ["Cl", "8j", 0.1429, 0.2375, 0.623]], "relaxed_in": "r²SCAN+rVV10", "starting_structure": "a calculated one from the Materials Project"}, "ground_state": {"method": "r²SCAN+rVV10", "program": "dft", "energy_above_hull_meV_per_atom": 0}, "notes_on_the_results": {"notes": ["By their coarse meshes of k-points, the list's energies can be several meV off.", "The crystal's relaxation began in space group Fm-3m with 9 atoms in the primitive cell, and didn't keep that symmetry.", "Spins are opposed in all of the Ru–Ru pairs at 6.70 Å and in 2/3 at 6.75 Å. With its spins parallel, the net moment is 2.00 μB per formula unit, which counts the spin outside the spheres too.", "This is the lowest state found from nine collinear starts. The list's distances and energies, per Ru, are from rougher runs with fewer k-points, on the structure to which parallel spins first relaxed. With the two compared states relaxed and with the full k-points, this state lies 8.0 meV per Ru below parallel spins. The list leaves out the state without moments, which lies at +504. In the list, the states at −7.0 and 0 are metals.", "The starting structure's symmetry leaves electrons in a partly filled degenerate level, which this order's lower symmetry splits. Parallel spins weren't found with the same distortion, so the small difference between the two may hold more than a coupling of the spins.", "The list is from before parallel spins gained 75 meV per Ru, so its differences hold much of that gain, and aren't couplings of the spins.", "The ground state leaves out spin–orbit coupling, which is strong on Ru, and can change or remove the moments, and with them the order and any gap."]}}